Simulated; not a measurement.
{"formula": "Rb2GeCl5F", "space_group": "I4mm", "property": "Bader charges", "method": {"name": "r²SCAN+rVV10, with Bader's analysis of the density", "program": "our DFT code", "known_error": "In our tests on over 100 crystals, our DFT code's and VASP's mean charges of an element differed by 0.01 e in the median, and by about 0.3 e at most, in perchlorates, where our DFT code's match a calculation with all the electrons."}, "notes": ["A Bader charge is not an oxidation state: in a salt it's usually smaller, and in an alloy it also counts how the atoms share the space.", "Our own script averages the atoms' charges, and gives any maximum of the density on a bond between two like atoms of a non-metal or metalloid to those atoms.", "The remaining notes are on the crystal's structure and ground state.", "The gap of a halide in r²SCAN+rVV10 is typically 25 to 35% too narrow, by our tests."], "values": {"mean_charges_e": {"Rb": 0.88, "Ge": 2.1, "Cl": -0.62, "F": -0.75}, "mean_basin_volumes_Å3": {"Rb": 26.9, "Ge": 8.1, "Cl": 29.4, "F": 18.3}}, "structure": {"cell": {"a": 6.906, "c": 9.605}, "sites": [["Rb", "4b", 0, 0.5, 0], ["Ge", "2a", 0, 0, 0.2491], ["Cl", "2a", 0, 0, 0.4884], ["Cl", "8c", 0.2363, 0.2363, 0.2482], ["F", "2a", 0, 0, 0.0622]], "relaxed_in": "r²SCAN+rVV10", "starting_structure": "a calculated one from the Alexandria database"}, "ground_state": {"method": "r²SCAN+rVV10", "program": "our DFT code", "energy_above_hull_meV_per_atom": 21, "magnetic_order": "none"}, "run_times": {"this_property": ["Our DFT code, r²SCAN+rVV10 single point with Bader charges (9 atoms, 192 k-points): 14 s on 4 vCPUs (AMD EPYC)."]}}